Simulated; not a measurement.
{"material": "anatase TiO₂ with 1 Ba for Ti and 2 Ta for Ti in 8 formula units, in the lowest arrangement found, stress-free", "wanted": "its permittivity, soft modes and gap, as a capacitor's dielectric", "series": ["anatase TiO₂ with 1 Ba for Ti in 8 formula units, made neutral, in the lowest arrangement found, stress-free: what makes it neutral changes", "anatase TiO₂ with 1 M for Ti and 2 Ta for Ti in 8 formula units, in the lowest arrangement found, stress-free: M changes", "anatase TiO₂ with 1 Ba for Ti and 2 M for Ti in 8 formula units, in the lowest arrangement found, stress-free: M changes", "anatase TiO₂ with n times 1 Ba for Ti and 2 Ta for Ti, in the lowest arrangement found, stress-free: the share changes"], "method": "Plane-wave PAW DFT in VASP 6.6.1 (a patched build, r10), at 0 K and without spin, in a neutral periodic cell, Ti₅BaTa₂O₁₆. It has a cutoff of 600 eV, mostly the GW potentials, a correction for Pulay stress, and 8 k-points, moved a quarter of a step off Γ. The learned potential PET-MAD relaxed all 6 distinct arrangements of the added and missing atoms. It then searched for distortions from 190 shaken starts, and PBEsol relaxed its lowest 3 minima and went on from the lowest. The arrangements had two searches, of which the second and longer favoured symmetric ones, and replaced the first only if PBEsol put it 3 meV per formula unit lower. Each functional relaxed the atoms and the lattice itself, and went on downhill wherever a vibration at Γ was unstable, alone or with a strain, whose stiffness was taken from the learned potential. So only distortions with this cell's period were tried. Force constants are by central differences: along all 69 directions in PBEsol, and along the soft and polar ones (14 in r²SCAN+rVV10 and 16 in the LDA) in the others, with PBEsol's between the rest. Optical permittivities and Born charges are by perturbation theory, which VASP doesn't have for meta-GGAs. So each permittivity that is labelled r²SCAN+rVV10 has that functional's structure and forces, but PBEsol's optical part and Born charges on that structure. For fields of 1 MV/cm, the atoms are relaxed at fixed strain under the field's forces on their zero-field Born charges, with the symmetry that the field leaves. Gaps are on a finer mesh through Γ. A hybrid's is for the r²SCAN+rVV10 structure, as PBEsol's gap there plus the hybrid's change from it on a coarse mesh. The dielectric-dependent hybrid is PBE0 with its share of exact exchange set to 1 over PBEsol's mean optical permittivity there.", "definitions": "Permittivities are relative and at fixed strain, for one domain with classical ions at 0 K, and have no part from moving walls, hopping defects or carriers. a, b and c are the conventional axes of the ideal anatase structure, as this cell deforms them. Where it shears them, values along a, b and c are along the three perpendicular directions that lie nearest to them. A mean is a third of the trace. A numerical range is for every force constant being 0.1 eV/Å² stiffer or softer, and a permittivity is given as over a value where a direction that carries a dipole is too flat to resolve. The permittivity between two fields is the change in electric displacement over the change in field, each applied to the relaxed cell. An axis's soft mode is the lowest transverse vibration that gives at least a tenth of the ions' permittivity along it, or else the one that gives most. Where several give about a tenth, a slight change in the forces can change which that is. A negative frequency is an imaginary one. A polar distortion is one that allows a polarisation which the ions on their ideal sites wouldn't, and may be only a dopant's off-centring. Shifts are from the nearest ideal sites, less the anions' mean shift. Their polarisation has no part from the electrons, and includes that of the atoms that move around a dopant or vacancy, which isn't ferroelectricity. Space groups hold within 0.012 Å, and coordinations are Hoppe's effective ones. A cell's framework is the bonds of the cations on Ti's sites, up to 1.3 times each one's mean length. The cell counts as its phase while it keeps most of the ideal framework's bonds, gains few others, and keeps roughly its shape, so it may be tilted, distorted, or rebuilt around a dopant.", "known_errors": ["Against measurements, where the first method is judged by marks that were set beforehand. In these checks alone, a cell with any polar distortion counts as having a 1/ε of 0, since none of the measured crystals is ferroelectric.", "1/ε of rutile, anatase, SnO₂ and GeO₂ at room temperature, in r²SCAN+rVV10, PBEsol and the LDA: 7 values are off by a mean 27%, 31% and 21%, or with signs −23%, −31% and −19% (mark 20%). That misses.", "1/ε of rutile, titanates and BaZrO₃ under 50 K, in r²SCAN+rVV10, PBEsol and the LDA: 6 values are off by a mean 32%, 49% and 31%, or with signs −27%, −49% and −2.7% (mark 20%). That misses.", "1/ε between undoped oxides or their axes, in r²SCAN+rVV10, PBEsol and the LDA: 20 changes are off by 23%, 24% and 26% of their mean size (mark 50%); the sign is right in 20, 20 and 20 of 20 (mark 80%). That passes. Scored again afterwards, with each polar cell's own permittivity: 20 changes are off by 24%, 26% and 26% of their mean size; the sign is right in 20, 19 and 20 of 20.", "1/ε with doping or alloying, in rutile, perovskites and MgO, where Al in rutile has only a sign, in r²SCAN+rVV10, PBEsol and the LDA: 7 changes are off by 132%, 122% and 136% of their mean size (mark 50%); the sign is right in 8, 5 and 7 of 10 (mark 80%). That misses. Scored again afterwards, with each polar cell's own permittivity: 7 changes are off by 62%, 72% and 63% of their mean size; the sign is right in 8, 6 and 7 of 10.", "SrTiO₃'s permittivity between ±1 MV/cm at room temperature, from a fit that is probably extrapolated, and which of two directions in rutile a field lowers more, in r²SCAN+rVV10, PBEsol and the LDA: 1 value is off by 39%, 54% and 17%, or with signs 39%, 54% and 17% (mark 30%); the sign is right in 1, 1 and 1 of 1 (mark 100%). That misses.", "Undoped oxides' soft modes at room temperature, in r²SCAN+rVV10, PBEsol and the LDA: 11 values are off by a mean 17%, 27% and 15%, or with signs −14%, −27% and −9% (mark 15%). That misses.", "Undoped oxides' lattice constants at room temperature, in r²SCAN+rVV10, PBEsol and the LDA: 12 values are off by a mean 0.2%, 0.3% and 1.2%, or with signs −0.2%, −0.3% and −1.2% (mark 0.5%). That passes.", "Undoped oxides' optical permittivity, which for the first method is PBEsol's on its structure, in r²SCAN+rVV10, PBEsol and the LDA: 7 values are off by a mean 15%, 16% and 15%, or with signs 15%, 16% and 15% (mark 10%). That misses.", "Undoped oxides' gaps, mostly optical ones, in HSE06, the dielectric-dependent hybrid, r²SCAN+rVV10, PBEsol and the LDA: 18 values are off by a mean 8%, 6%, 29%, 42% and 40%, or with signs −2.6%, 3.0%, −29%, −42% and −40% (mark 10%); 11 changes are off by 38%, 20%, 38%, 48% and 43% of their mean size (mark 50%); the sign is right in 10, 11, 10, 9 and 10 of 11 (mark 80%). That passes.", "A ferroelectric cell's permittivity is that of one frozen domain. So a dopant or strain that makes it more polar can lower it here, and yet raise it at room temperature, by bringing the Curie point nearer. No such permittivity has a check against measurements.", "A finer k-mesh moved a soft mode's force constant by up to 0.1 eV/Å² in rutile, anatase and SrTiO₃, which is about 3% of a permittivity of 100, and 30% of one of 1,000. Equivalent axes can differ by as much. Four cases were repeated whole on finer meshes, which moved their gaps by under 1%.", "In the first 63 repeats in Quantum ESPRESSO, with other potentials, PBEsol's 1/ε differed by a median 3%. Soft crystals differed more: KTaO₃'s permittivity was about 330 here and 2,500 there, and BaO's 109 and 75.", "A doped cell is one arrangement, and not an average over them. So the arrangement, and the cell's shape, can decide the sign of a change, and of a trend with the share.", "The learned potential slightly favours polar forms. Of the first 135 cells that were searched again from another seed, two ended lower, by 1 and 4 meV per formula unit. "], "static_permittivity_along_a_b_c": {"r²SCAN+rVV10": [34.8, 34.8, 22.6], "PBEsol": [38.2, 38.2, 24.1], "LDA": [35.5, 35.5, 21.5]}, "mean_static_permittivity": {"r²SCAN+rVV10": 30.7, "PBEsol": 33.5, "LDA": 30.8}, "principal_static_permittivities": {"r²SCAN+rVV10": [19.5, 30.7, 42.1], "PBEsol": [20.5, 33.0, 47.1], "LDA": [20.4, 33.3, 38.7]}, "optical_permittivity_along_a_b_c": {"PBEsol on the r²SCAN+rVV10 structure": [5.45, 5.45, 5.03], "PBEsol": [5.45, 5.45, 5.04], "LDA": [5.63, 5.63, 5.1]}, "along b (the most polarisable axis in PBEsol)": {"static_permittivity's_numerical_range": {"r²SCAN+rVV10": [34.1, 35.7], "PBEsol": [37.4, 39.2], "LDA": [34.8, 36.5]}, "permittivity_between_fields_of_±1_MV_per_cm": {"r²SCAN+rVV10": 35.5, "PBEsol": 39.3, "LDA": 35.8}, "polarisation_gained_in_each_field_uC_per_cm2": {"r²SCAN+rVV10": [3.31, 2.81], "PBEsol": [3.8, 2.99], "LDA": [3.14, 3.02]}, "energy_stored_in_each_field_J_per_cm3": {"r²SCAN+rVV10": [1.7, 1.37], "PBEsol": [1.98, 1.45], "LDA": [1.58, 1.5]}}, "soft_mode_along_a_b_c_per_cm": {"r²SCAN+rVV10": [113, 113, 259], "PBEsol": [104, 104, 251], "LDA": [250, 250, 264]}, "its_share_of_the_ions'_permittivity": {"r²SCAN+rVV10": [0.14, 0.14, 0.4], "PBEsol": [0.17, 0.17, 0.33], "LDA": [0.12, 0.12, 0.35]}, "the_cell's_lowest_and_highest_optical_vibration_per_cm": {"PBEsol": [51, 920]}, "gap_eV": {"r²SCAN+rVV10": 2.29, "PBEsol": 1.91, "LDA": 1.83, "HSE06": 3.43, "dielectric-dependent hybrid": 3.6}, "dielectric-dependent_hybrid's_share_of_exact_exchange": 0.188, "space_group": {"r²SCAN+rVV10": "P2, whose arrangement is itself polar", "PBEsol": "P2, whose arrangement is itself polar", "LDA": "P2, whose arrangement is itself polar"}, "a_b_c_A": {"r²SCAN+rVV10": [3.828, 3.828, 10.913], "PBEsol": [3.828, 3.828, 10.9], "LDA": [3.789, 3.789, 10.846]}, "angles_deg": {"r²SCAN+rVV10": [89.9, 90.1, 89.9], "PBEsol": [89.8, 90.2, 89.9], "LDA": [90.3, 89.7, 89.9]}, "volume_per_formula_unit_A3": {"r²SCAN+rVV10": 39.97, "PBEsol": 39.94, "LDA": 38.93}, "mean_polar_shift_of_Ti_along_a_b_c_A": {"r²SCAN+rVV10": [0.015, 0.015, 0.0], "PBEsol": [0.014, 0.014, 0.0], "LDA": [0.018, 0.018, 0.0]}, "polarisation_of_the_ions'_shifts_by_formal_charges_uC_per_cm2": {"r²SCAN+rVV10": 5.8, "PBEsol": 5.6, "LDA": 6.1}, "what_explains_them_in_r²SCAN+rVV10": {"by_element": {"Ti": {"mean_bond_A": 1.914, "shortest_bond_A": 1.727, "coordination": 5.2, "largest_shift_A": 0.38, "mean_PBEsol_born_charge_along_a_b_c_e": [5.8, 5.8, 5.12]}, "Ta": {"mean_bond_A": 1.973, "shortest_bond_A": 1.881, "coordination": 5.9, "largest_shift_A": 0.34, "mean_PBEsol_born_charge_along_a_b_c_e": [7.39, 7.39, 6.62]}, "Ba": {"mean_bond_A": 2.598, "shortest_bond_A": 2.558, "coordination": 6.0, "largest_shift_A": 0.1, "mean_PBEsol_born_charge_along_a_b_c_e": [2.63, 2.63, 3.2]}, "O": {"largest_shift_A": 0.93, "mean_PBEsol_born_charge_along_a_b_c_e": [-2.9, -2.9, -2.63]}}, "framework's_bonds": {"ideal": 48, "lost": 2, "new": 0}, "valence_edge": {"over_the_mean_potential_at_the_oxygen_cores_eV": 122.7, "elements'_shares": {"O": 0.98}}, "conduction_edge": {"over_the_mean_potential_at_the_oxygen_cores_eV": 124.99, "elements'_shares": {"Ti": 0.92}}}, "changes": {"from": "anatase TiO₂, stress-free", "1000 over the mean static permittivity": {"r²SCAN+rVV10": 11.5, "PBEsol": 10.5, "LDA": 10.0, "methods_agree_on_the_sign": "yes"}, "the permittivity between fields of ±1 MV/cm along the most polarisable axis": {"r²SCAN+rVV10": -21.8, "PBEsol": -23.3, "LDA": -17.3, "methods_agree_on_the_sign": "yes"}, "the gap, in eV": {"r²SCAN+rVV10": -0.26, "PBEsol": -0.23, "LDA": -0.28, "HSE06": -0.26, "dielectric-dependent hybrid": 0.1, "methods_agree_on_the_sign": "no"}}, "r²SCAN+rVV10_structure": {"cell_A": [[3.83, 3.83, -0.008], [3.825, -3.825, 0.0], [0.002, -0.026, -10.913]], "fractional_positions": {"Ti": "0.0207 0.4714 0.5302; 0.2544 0.2500 0.2500; 0.0207 0.0286 0.9698; 0.2220 0.7500 0.7500; 0.7395 0.2500 0.7500", "Ta": "0.5075 0.9844 0.5293; 0.5075 0.5156 0.9707", "Ba": "0.7664 0.7500 0.2500", "O": "0.0624 0.4378 0.3472; 0.9901 0.5023 0.7170; 0.9901 0.9977 0.7830; 0.4471 0.0518 0.3495; 0.2433 0.2559 0.9573; 0.2433 0.2441 0.5427; 0.5020 0.9925 0.7148; 0.0624 0.0622 0.1528; 0.2435 0.7454 0.5678; 0.2435 0.7546 0.9322; 0.5020 0.5075 0.7852; 0.7452 0.2498 0.5675; 0.7472 0.7545 0.0095; 0.7472 0.7455 0.4905; 0.7452 0.2502 0.9325; 0.4471 0.4482 0.1505"}}, "run_times": ["a search with the learned potential PET-MAD (24 atoms): 179 s on 16 vCPUs (AMD EPYC).", "a search with the learned potential PET-MAD (24 atoms): 220 s on 32 vCPUs (AMD EPYC).", "PBEsol relaxation in VASP, 4 runs (24 atoms): 285 to 1,223 s each on 16 vCPUs (AMD EPYC).", "PBEsol forces on displaced atoms in VASP, 3 runs (24 atoms): 1,401 to 1,642 s each on 16 vCPUs (AMD EPYC, Intel Xeon).", "r²SCAN+rVV10 relaxation in VASP (24 atoms): 1,030 s on 16 vCPUs (AMD EPYC).", "PBEsol permittivity and Born charges by perturbation theory in VASP, 2 runs (24 atoms): 856 to 1,095 s each on 16 vCPUs (AMD EPYC).", "r²SCAN+rVV10 forces on displaced atoms in VASP, 3 runs (24 atoms): 840 to 1,417 s each on 16 vCPUs (AMD EPYC, Intel Xeon).", "r²SCAN+rVV10 relaxation under constant forces in VASP, 3 runs (24 atoms): 853 to 1,321 s each on 16 vCPUs (AMD EPYC, Intel Xeon).", "r²SCAN+rVV10 levels on a fine mesh in VASP (24 atoms): 896 s on 16 vCPUs (AMD EPYC).", "PBEsol relaxation under constant forces in VASP, 2 runs (24 atoms): 188 to 207 s each on 16 vCPUs (AMD EPYC, Intel Xeon).", "PBEsol levels on a fine mesh in VASP, 2 runs (24 atoms): 515 to 603 s each on 16 vCPUs (AMD EPYC).", "LDA relaxation in VASP (24 atoms): 431 s on 16 vCPUs (AMD EPYC).", "LDA forces on displaced atoms in VASP, 2 runs (24 atoms): 113 to 1,195 s each on 16 vCPUs (AMD EPYC).", "LDA permittivity and Born charges by perturbation theory in VASP (24 atoms): 666 s on 16 vCPUs (AMD EPYC).", "LDA relaxation under constant forces in VASP, 2 runs (24 atoms): 210 to 219 s each on 16 vCPUs (AMD EPYC).", "LDA levels on a fine mesh in VASP (24 atoms): 348 s on 16 vCPUs (AMD EPYC).", "HSE06 single point in VASP (24 atoms): 1,867 s on 32 vCPUs (AMD EPYC).", "dielectric-dependent hybrid single point in VASP (24 atoms): 721 s on 32 vCPUs (AMD EPYC)."]}